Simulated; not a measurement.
{"formula": "Ag2CdZn3Ga2S8", "space_group": "P1", "property": "point defect", "of": {"defect": "N on S's site", "site": ["S", "1a", 0.8528, 0.823, 0.7412]}, "method": {"name": "HSE06 supercell at one k-point, with the atoms held where r²SCAN left them after a search in PBEsol, and corrected for its size", "program": "VASP 6.6.1, with our DFT code for the band gap and the permittivities, and pydefect 0.10.1 for the correction", "known_error": "Only two deep acceptors' levels were checked, which were 0.06 and 0.13 eV deeper than measured."}, "notes": ["Only the nearest neighbours are listed, so longer bonds may be left out.", "The remaining notes are on the crystal's structure and ground state.", "r²SCAN puts Cu's and Ag's filled d levels too high, so such a compound's gap is typically 0.6 to 1.1 eV too narrow, and can close."], "caution": "Some of these results are doubtful; see the notes after them.", "structure": {"cell": {"a": 6.421, "b": 6.683, "c": 7.917, "alpha": 90.15, "beta": 90.03, "gamma": 89.86}, "sites": [["Ag", "1a", 0, 0, 0], ["Ag", "1a", 0.4882, 0.3203, 0.515], ["Cd", "1a", 0.9903, 0.4999, 0.2605], ["Zn", "1a", 0.4889, 0.8412, 0.2557], ["Zn", "1a", 0.4868, 0.833, 0.7584], ["Zn", "1a", 0.9888, 0.4995, 0.7581], ["Ga", "1a", 0.4896, 0.3445, 1.0032], ["Ga", "1a", 0.985, 0.9879, 0.5137], ["S", "1a", 0.3424, 0.9647, 0.5087], ["S", "1a", 0.3532, 0.5067, 0.775], ["S", "1a", 0.3851, 0.5047, 0.2431], ["S", "1a", 0.3915, 0.0129, 0.0058], ["S", "1a", 0.8438, 0.3524, 0.9934], ["S", "1a", 0.8523, 0.8547, 0.2726], ["S", "1a", 0.8528, 0.823, 0.7412], ["S", "1a", 0.8839, 0.3138, 0.5241]], "relaxed_in": "r²SCAN", "starting_structure": "a calculated one from the Materials Project"}, "values": {"host_band_gap_eV": 2.66, "stable_charges": [0, -1], "transition_levels": [{"charges": "0/-1", "above_valence_band_eV": 0.56, "below_conduction_band_eV": 2.1}]}, "ground_state": {"method": "r²SCAN", "program": "our DFT code", "energy_above_hull_meV_per_atom": 8, "magnetic_order": "none"}, "notes_on_the_results": {"notes": ["Charges from +1 to −1 were calculated, in a supercell of 64 atoms whose images lie 12.2 Å apart. There, at one mean-value k-point, away from Γ, VASP relaxed eight defect structures with PBEsol, and then, with r²SCAN, the best at each charge that the defect held. A relaxation stops, often at its first step in the second functional, once it is predicted to gain under 4 meV more in the first or 8 meV in the second, and that gain is counted. One that runs out of steps may have up to 50 meV left. The size correction (after Kumagai and Oba) uses a static permittivity of 8.6 to 9.0 by axis. Of three sites it is on the one that is lowest at a charge of −1, by 0.14 and 0.15 eV in PBEsol. Its other charges were started only there, and on another site its levels may differ. Of the eight sites that S has, only three were calculated.", "VASP then ran HSE06 on three of the defect's structures and on the perfect cell, with the atoms held. Those are the states that were stable in r²SCAN or might become so, and the hybrid hasn't tested any other charge. The valence-band top is the perfect cell's highest level, moved by r²SCAN's step from its k-point to the true top, and the gap of 2.7 eV is HSE06's by our DFT code.", "As the Fermi level rises through the gap, the defect's charge goes from 0 to −1. (0/−1) lies 0.56 eV above the valence-band top and 2.10 eV below the conduction-band bottom. No positive state was found to be stable in the gap.", "Counting from the valence-band top, the study from r²SCAN's energies, in the same gap, has (0/−1) at 0.73 eV.", "At a charge of −1, it has 1 Ga at 1.87 Å, 2 Zn at 1.95 Å and 1 Ag at 2.26 Å, where S had 1 Ga at 2.28 Å, 2 Zn at 2.34 Å and 1 Ag at 2.55 Å. At a charge of 0, with one unpaired electron and 72% of the atoms' spin on one N and one Ag, it has 1 Ga at 1.92 Å, 2 Zn at 2.01 Å and 1 Ag at 2.22 Å, where S had 1 Ga at 2.28 Å, 2 Zn at 2.34 Å and 1 Ag at 2.55 Å.", "HSE06 often makes so wide a gap too narrow, by a few tenths of an eV or, in the widest, by over 2 eV, so levels may lie further from one edge or both than is given, and one just inside the true gap may be missed."]}, "run_times": {"this_property": ["Our DFT code, r²SCAN single point (16 atoms, 36 k-points): 23 s on 4 vCPUs (AMD EPYC).", "Our DFT code, HSE06 single point with band energies (16 atoms, 36 k-points, bands at 1 k-point): 5.1 min on 16 vCPUs (AMD EPYC).", "Our DFT code, r²SCAN single point with band energies (16 atoms, 60 k-points, bands at 4 k-points): 17 s on 16 vCPUs (AMD EPYC).", "Our DFT code, r²SCAN DFPT Γ-point phonons, permittivity and Born charges with their ground state (16 atoms, 48 k-points, further k-points of its own for the field's response): 3.4 min on 16 vCPUs (AMD EPYC).", "pydefect, finite-size charge corrections, 13 runs: 2 to 4 s each on 4 vCPUs (AMD EPYC), summing to 32 s.", "Its runs, timed or not, include those on the perfect crystal, and the semilocal search for the defect's structures."]}}